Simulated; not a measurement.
{"formula": "K2Pr4O2Cl9", "space_group": "P2_1/m", "property": "magnetic ground state among collinear orders", "method": {"name": "r²SCAN+rVV10", "program": "our DFT code", "known_error": "On insulators without a U in our tests, it told rightly whether a magnet has a net moment or is an antiferromagnet in 124 of 135, missed measured ordered moments by 0.4 μB on average, and gave an order to 9 of 22 that really have none. Its competing phases and elements may have used any of our builds. Put on one zero, their energies agreed within 0.13 meV per atom in nine of ten, but about one magnetic run in fifty ended in another state."}, "notes": ["The moments are spins alone, and a site's is that within a sphere whose radius is about 0.4 of its atom's shortest bond.", "A label such as Pr1 counts that element's sites, in the structure's order.", "Pr is calculated as trivalent, with its 4f electrons held in the core, so their moment and levels are left out. Its PAW file is pslibrary's, regenerated with an added f projector that was set by agreement with VASP.", "Pr's filled 4f level can really lie above the anions' bands, and narrow the gap greatly."], "caution": "Some of these results are doubtful; see the notes after them.", "structure": {"cell": {"a": 8.339, "b": 11.362, "c": 9.433, "beta": 104.71}, "sites": [["K", "4f", 0.2424, 0.0547, 0.4454], ["Pr", "2e", 0.6145, 0.25, 0.2167], ["Pr", "2e", 0.6205, 0.25, 0.8385], ["Pr", "4f", 0.2799, 0.0435, 0.9529], ["O", "4f", 0.4526, 0.6218, 0.9889], ["Cl", "2e", 0.2464, 0.25, 0.1374], ["Cl", "2e", 0.2484, 0.25, 0.7502], ["Cl", "2e", 0.6014, 0.25, 0.5233], ["Cl", "4f", 0.1015, 0.5912, 0.13], ["Cl", "4f", 0.1196, 0.5845, 0.6895], ["Cl", "4f", 0.4907, 0.501, 0.2775]], "relaxed_in": "r²SCAN+rVV10", "starting_structure": "a measured one from the Crystallography Open Database"}, "values": {"magnetic_order_without_4f_moments": "ferromagnetic", "kind_of_order_is_decided_in_this_method": false, "net_moment_without_4f_moments_μB_per_formula_unit": 1.0, "magnetisation_without_4f_moments_T": 0.027, "site_moments_without_4f_moments_μB": {"Pr1": 0.09, "Pr2": 0.09}, "list_of_orders": [{"order": "parallel spins", "energy_meV_per_magnetic_atom": 0}, {"order": "no moments", "energy_meV_per_magnetic_atom": 131}]}, "ground_state": {"method": "r²SCAN+rVV10", "program": "our DFT code", "energy_above_hull_meV_per_atom": 46}, "notes_on_the_results": {"notes": ["By their coarse meshes of k-points, the list's energies can be several meV off.", "Its only moments lie outside the 4f shells of Pr. The real crystal's order would be set by the 4f moments, which are left out.", "The magnetic order is undecided, since a rougher run with opposed spins, which are slight within the atomic spheres, ended near or below parallel spins and wasn't followed up. The values are for the lowest of the other states. The pairs that Cl bridges at over 140° are Pr–Cl–Pr at 5.85 Å (175°) and 5.99 Å (148°).", "No state is clearly lower than this one, of those found from ten collinear starts. The list's distances and energies, per magnetic atom, are from rougher runs with fewer k-points, on the structure relaxed from parallel spins. With the two compared states relaxed and with the full k-points, the best other state lies 117 meV per magnetic atom higher. Most of the moment lies outside the spheres of the atoms that count as magnetic, so these energies aren't couplings between those atoms' spins. In the list, the state at +131 is a metal. One rougher run, whose opposed spins are slight within the atomic spheres, ended 0.1 meV per magnetic atom below parallel spins, and isn't counted among the other states. So parallel spins may lead by less or not at all. The atoms that count as magnetic here are half of the Pr.", "Where a spin is spread over several atoms, as here, the gap in r²SCAN+rVV10 was typically about half of HSE06's in our tests."]}}